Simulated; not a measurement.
{"formula": "OsGe2", "space_group": "C2/m", "property": "relaxed structure and ground state", "method": {"name": "r²SCAN+D4", "program": "dft", "in_general": "The crystal is relaxed with density functional theory in a plane-wave PAW code, using r²SCAN+D4, with spin. That is r²SCAN, a meta-GGA functional, with the D4 correction for dispersion forces. DFT starts from a learned potential's guess (PET-MAD or PET-OMat) where that lies near the starting structure, and from the starting structure too where the guess goes far. A few collinear magnetic orders are tried wherever a moment survives, and the relaxation keeps the starting symmetry unless such an order lowers it. All this is at 0 K, for perfectly ordered crystals, without zero-point energy, spin–orbit coupling or a Hubbard U. D4 adds an attraction between pairs of atoms, whose strength goes by their elements, their numbers of neighbours and their estimated charges, and a term for triples. For many elements the pairs' strength can change abruptly with the number of neighbours, which put steps of up to 40 meV per atom in the energies of their measured crystals as we scaled the cells. Such steps turned up with Be, Na, Mg, K, Ca, Cr, Mn, Fe, Co, Ni, Rb, Sr, Tc, Ru, Pd, In, Sn, Cs, Ba, Eu, Re, Os, Tl and Pb, though seldom with some of them. Smaller ones, of up to about 7 meV per atom, also turned up with some of the other elements, most often Mo and W."}, "notes": ["The dispersion term of r²SCAN+D4 can change abruptly with an atom's number of neighbours. As we scaled measured crystals' cells, this put steps of up to 13 meV per atom in the energies of some with Os. We didn't check this crystal or its elements' references for such a step. One could make its cell and energy wrong."], "structure": {"cell": {"a": 8.975, "b": 3.102, "c": 7.69, "beta": 119.19}, "sites": [["Os", "4i", 0.1545, 0, 0.2011], ["Ge", "4i", 0.1438, 0, 0.5318], ["Ge", "4i", 0.3986, 0, 0.1088]], "relaxed_in": "r²SCAN+D4", "starting_structure": "a calculated one from the Materials Project", "before_relaxation": {"space_group": "C2/m", "cell": {"a": 9.001, "b": 3.114, "c": 7.716, "beta": 119.21}, "sites": [["Os", "4i", 0.1547, 0, 0.2014], ["Ge", "4i", 0.1439, 0, 0.532], ["Ge", "4i", 0.3987, 0, 0.1086]]}}, "values": {"volume_Å3_per_atom": 15.57, "density_g_per_cm3": 11.92, "formation_energy_eV_per_atom": -0.078, "band_gap_eV": 0.0, "magnetic_order": "none"}, "notes_on_the_results": {"notes": ["Relaxed OsGe₂: space group C2/m, 6 atoms in the primitive cell, 15.57 Å³ per atom, 11.92 g/cm³", "Neighbours: Os has 8 Ge at 2.50 to 2.68 Å and 3 Os (1 at 2.98 and 2 at 3.10 Å). Ge1 has 3 Ge (1 at 2.38 and 2 at 2.68 Å) and 3 Os (2 at 2.50 and 1 at 2.59 Å). Ge2 has 5 Os (2 at 2.57, 1 at 2.61 and 2 at 2.68 Å) and 5 Ge (2 at 2.82, 1 at 3.01 and 2 at 3.10 Å).", "Formation energy: −0.078 eV per atom, from hcp Os (space group P6_3/mmc) and Ge (space group Fd-3m).", "Magnetism: no moments. No lower state came from starting with parallel spins.", "Band gap (r²SCAN+D4): none, as the valence and conduction bands overlap, by at least 0.09 eV. The density of states at the Fermi level, averaged over about 0.1 eV, is 0.09 per eV per atom."]}, "run_times": {"this_calculation": ["r²SCAN+D4 single point, 5 runs (6 atoms): from 6 s (108 k-points, spin-polarised) to 14 s (1,080 k-points) on 4 vCPUs (AMD EPYC), summing to 45 s.", "r²SCAN+D4 relaxation (6 atoms, 450 k-points, 6 steps): 15 s on 16 vCPUs (AMD EPYC).", "r²SCAN+D4 single point with band energies, 2 runs (6 atoms, 525 k-points): 9 s (bands at 637 k-points) and 28 s (bands at 2,243 k-points) on 16 vCPUs.", "r²SCAN+D4 single point with band energies, 2 runs (6 atoms, 525 k-points): 7 s (bands at 23 k-points) and 7 s (bands at 15 k-points) on 4 vCPUs (AMD EPYC).", "Together these used 18 vCPU-minutes."]}}